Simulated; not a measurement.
{"formula": "CsCaBiO3", "space_group": "P2_1/m", "property": "spin–orbit splittings at the band edges", "method": {"name": "r²SCAN with spin–orbit coupling", "program": "dft", "known_error": "In our tests on 11 semiconductors with no atom heavier than tellurium, r²SCAN's split-off energies were typically 5% under the measured ones (in Carrier and Wei, arXiv:cond-mat/0403409), while its gaps are usually too narrow, and its spin splittings have had only one test against measurement (Sakano et al., arXiv:1205.3005)."}, "notes": ["The bands, and so the gap, were made self-consistent with spin–orbit coupling, with no atom moved.", "The crystal has an inversion, which with time reversal keeps every level twofold, so no band's spins are split.", "The ground state's gap with the coupling is from another run, whose band edges were sought in another way.", "Coordinates of k are in the reciprocal axes of the conventional cell.", "The remaining notes are on the crystal's structure and ground state.", "Without spin–orbit coupling, a wide gap in r²SCAN+rVV10 of an oxide of Bi is typically within about 10% of the measured edge of absorption."], "caution": "The crystal's structure or ground state is in some doubt; see the notes after the results.", "values": {"r²SCAN_gap_without_the_coupling_eV": 2.84, "r²SCAN_gap_with_the_coupling_eV": 2.79, "valence_top_at": "near k = (0.42, 0.48, 0.52)", "conduction_bottom_at": "zone-boundary point k = (0.5, 0, 0.5)", "valence_spin_splitting_meV": 0, "valence_spin_splitting_coefficient_α_eV_Å": 0, "conduction_spin_splitting_meV": 0, "conduction_spin_splitting_coefficient_α_eV_Å": 0}, "structure": {"cell": {"a": 6.195, "b": 4.588, "c": 9.334, "beta": 83.3}, "sites": [["Cs", "2e", 0.1668, 0.25, 0.3279], ["Ca", "2e", 0.7855, 0.25, 0.0104], ["Bi", "2e", 0.3344, 0.25, 0.732], ["O", "2e", 0.154, 0.25, 0.9373], ["O", "2e", 0.6305, 0.25, 0.8067], ["O", "2e", 0.6844, 0.25, 0.2523]], "relaxed_in": "r²SCAN+rVV10", "starting_structure": "a calculated one from the Alexandria database"}, "ground_state": {"method": "r²SCAN+rVV10", "program": "dft", "energy_above_hull_meV_per_atom": 75, "magnetic_order": "none"}, "notes_on_the_results": {"notes": ["Without the coupling, neither edge is a threefold level that lies clear of the other bands, so no split-off energy is given.", "The remaining notes are on the crystal's structure and ground state.", "The crystal's relaxation moved far from the starting structure."]}, "run_times": {"this_property": ["r²SCAN single point, 2 runs (12 atoms): 18 s (36 k-points) and 36 s (150 k-points) on 4 vCPUs (Intel Xeon).", "r²SCAN single point with band energies (12 atoms, 36 k-points, bands at 103 k-points): 14 s on 16 vCPUs (Intel Xeon).", "r²SCAN single point with band energies (12 atoms, 36 k-points, bands at 49 k-points): 35 s on 4 vCPUs (Intel Xeon).", "r²SCAN+SOC single point with band energies (12 atoms, 36 k-points, with a search for the band edges over many further k-points): 13 s on 16 vCPUs (Intel Xeon).", "Together these used 13 vCPU-minutes."]}}